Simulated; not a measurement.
{"formula": "CsPb2VBr8", "space_group": "P-1", "property": "orbital make-up of the electronic states", "method": {"name": "r²SCAN+U+rVV10 (U = 1 eV on V), with Löwdin's projections of the states", "program": "our DFT code", "known_error": "In our tests on eleven compounds of Cr to Ni, VASP's U, which acts on other orbitals than our DFT code's, gave the d states 1 to 9 points more of the valence edge, in one made the lowest empty state another band's, and moved the d states' centre up by up to 0.4 eV and the anion's p down by up to 0.6 in the five where those were compared, while another choice of orbitals often changes a share by 10 to 60% of itself."}, "notes": ["Our DFT code projects the states on free atoms' orbitals, made orthogonal by Löwdin's method, and our own script averages over energy, so counts and shares are approximate.", "A shell's centre is the mean energy of the middle 80% of its filled states, over all its element's atoms, and its marks are the means around their 10% and 90% points. Its count includes its share of the bonds, so a formally empty shell has one too.", "Energies are from the valence-band top, and states are counted down to −17 eV. A shell may have gaps between its marks, so its centre is a mean and needn't be a level. Weight in a distant band can pull a mark far out, and the centre too.", "The U lowers the filled states of the shell that it acts on and raises the empty ones, so these figures depend on its size.", "The shares of the highest filled and the lowest empty state are means over any states that are degenerate with them. Those within 0.3 eV can differ, since a flatter band nearby can outweigh that state.", "The rest of the states lies in shells that aren't named, such as most elements' outer s, or in no orbital, as between the atoms. Most metals' empty p shells aren't projected on, so their neighbours' counts and shares take in part of that weight.", "The empty d shell of Cs isn't projected on, so the other atoms' shares take in part of that weight.", "These states are calculated without spin–orbit coupling, which would split Br 4p, Cs 5p and Pb 6p.", "The remaining notes are on the crystal's structure and ground state.", "In our tests on five chlorides and bromides, the gap in r²SCAN with a U was up to 1.5 eV too narrow.", "r²SCAN+U+rVV10 can choose the wrong magnetic order, or give one to a crystal that really has none."], "caution": "The crystal's structure or ground state is in some doubt; see the notes after the results.", "structure": {"cell": {"a": 7.072, "b": 6.951, "c": 8.53, "alpha": 71.8, "beta": 91.42, "gamma": 92.22}, "sites": [["Cs", "1a", 0, 0, 0], ["Pb", "2i", 0.4537, 0.4789, 0.2621], ["V", "1g", 0, 0.5, 0.5], ["Br", "2i", 0.0376, 0.4334, 0.219], ["Br", "2i", 0.2541, 0.7783, 0.4187], ["Br", "2i", 0.2462, 0.2391, 0.6215], ["Br", "2i", 0.4769, 0.7835, 0.9409]], "relaxed_in": "r²SCAN+U+rVV10 (U = 1 eV on V)", "starting_structure": "a calculated one from the Alexandria database"}, "values": {"filled_shells": {"Cs 5p": {"electrons_per_atom": 6.0, "centre_eV": -6.9, "lower_mark_eV": -7.0, "upper_mark_eV": -6.8}, "Pb 6s": {"electrons_per_atom": 2.0, "centre_eV": -6.57, "lower_mark_eV": -7.7, "upper_mark_eV": -1.0}, "Pb 6p": {"electrons_per_atom": 1.4, "centre_eV": null, "lower_mark_eV": null, "upper_mark_eV": -1.2}, "V 3d": {"electrons_per_atom": 3.5, "centre_eV": -1.58, "lower_mark_eV": -3.7, "upper_mark_eV": -0.1}, "Br 4p": {"electrons_per_atom": 5.4, "centre_eV": -1.78, "lower_mark_eV": -3.3, "upper_mark_eV": -0.6}}, "shares_within_0.3_eV_of_the_valence_band_top_percent": {"Br 4p": 51, "V 3d": 42, "Pb 6s": 4, "Pb 6p": 2, "the rest": 1}, "shares_within_0.3_eV_of_the_conduction_band_bottom_percent": {"V 3d": 84, "Br 4p": 13, "Pb 6p": 1, "the rest": 1}, "shares_of_the_highest_filled_state_percent": {"Br 4p": 54, "V 3d": 39, "Pb 6s": 5, "Pb 6p": 1, "the rest": 1}, "shares_of_the_lowest_empty_state_percent": {"V 3d": 85, "Br 4p": 11, "Pb 6p": 2, "the rest": 2}}, "ground_state": {"method": "r²SCAN+U+rVV10", "program": "our DFT code", "energy_above_hull_meV_per_atom": 26, "magnetic_order": "antiferromagnetic", "kind_of_order_is_decided_in_this_method": false}, "notes_on_the_results": {"notes": ["Part of Pb 6p lies far down, among the s bands, which pull its lower mark down to −14.0 eV, and can pull its centre too, which comes out at −3.75 eV, so neither is given as a value.", "The highest energy at which Cs 5p holds most of the states is −6.82 eV, and the next band begins 2.80 eV above that.", "The remaining notes are on the crystal's structure and ground state.", "The magnetic order is undecided, since the lowest states are too close to rank with confidence.", "The gap depends on the order: in r²SCAN+U+rVV10 and on the same k-points, another state, with a net moment of 2.0 μB per formula unit, has a gap that is 0.17 eV narrower.", "The electrons with a U may settle in several states, and this is the lowest that a search found in this cell."]}, "run_times": {"this_property": ["Our DFT code, r²SCAN+U+rVV10 single point with density of states (24 atoms, 36 k-points, 252-point k-mesh for the density of states, spin-polarised): 3.9 min on 16 vCPUs (Intel Xeon)."]}}